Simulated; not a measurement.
{"formula": "Cu2HgSiTe2S2", "space_group": "C2", "property": "point defect", "of": {"defect": "S vacancy"}, "method": {"name": "DD-RSH-CAM supercell at one k-point, with the atoms held where r²SCAN left them after a search in PBEsol, and corrected for its size", "program": "VASP 6.6.1, with our DFT code for the band gap and the permittivities, and pydefect 0.10.1 for the correction", "known_error": "Seven anion vacancies' levels were 0.2 eV from measured ones on average."}, "notes": ["Only the nearest neighbours are listed, so longer bonds may be left out.", "The remaining notes are on the crystal's structure and ground state.", "r²SCAN puts Cu's and Ag's filled d levels too high, so such a compound's gap is typically 0.6 to 1.1 eV too narrow, and can close."], "caution": "Some of these results are doubtful; see the notes after them.", "structure": {"cell": {"a": 12.314, "b": 5.816, "c": 5.8, "beta": 116.01}, "sites": [["Cu", "4c", 0.2499, 0, 0.3033], ["Hg", "2a", 0, 0.5007, 0], ["Si", "2b", 0, 0.0482, 0.5], ["Te", "4c", 0.1412, 0.7927, 0.861], ["S", "4c", 0.1261, 0.2376, 0.4032]], "relaxed_in": "r²SCAN", "starting_structure": "a calculated one from the Open Quantum Materials Database"}, "values": {"host_band_gap_eV": 1.29, "stable_charges": [0], "further_charges_may_be_stable": true, "transition_levels": []}, "ground_state": {"method": "r²SCAN", "program": "our DFT code", "energy_above_hull_meV_per_atom": 76, "magnetic_order": "none"}, "notes_on_the_results": {"notes": ["Those differ slightly, which adds to the error of any difference between the runs, and can by itself fail a check.", "Charges from +2 to 0 were calculated, in a supercell of 48 atoms whose images lie 10.8 Å apart. There, at one mean-value k-point, away from Γ, VASP relaxed seven defect structures with PBEsol, and then, with r²SCAN, the best at each charge that the defect held. A relaxation stops, often at its first step in the second functional, once it is predicted to gain under 4 meV more in the first or 8 meV in the second, and that gain is counted. One that runs out of steps may have up to 50 meV left. The size correction (after Kumagai and Oba) uses a static permittivity of 12.1 to 15.4 by axis, from our DFT code's perturbation theory with r²SCAN. That functional gives this crystal a direct gap of only 0.39 eV, so the permittivity is a rough one, from a coarse k-mesh that avoids the points of high symmetry.", "VASP then ran DD-RSH-CAM on two of the defect's structures and on the perfect cell, with the atoms held. Those are the states that were stable in r²SCAN or might become so, and the hybrid hasn't tested any other charge. The valence-band top is the perfect cell's highest level, moved by r²SCAN's step from its k-point to the true top, and the gap of 1.3 eV is DD-RSH-CAM's by our DFT code. These values leave out spin–orbit coupling, which narrows the ground state's gap by 0.04 eV. DD-RSH-CAM's share of exact exchange falls from 100% at short range to 9% at long range, which is the inverse of the crystal's electronic permittivity, and is half way between at 0.4 Å. In our tests DD-RSH-CAM gives Cu₂O its measured gap, but makes those of CuCl, CuBr and CuI 0.5 to 0.8 eV too wide.", "The defect is neutral at every Fermi level, with no level found in the gap. No positive state was found to be stable in the gap (though the crossing (+2/0) lies only 0.02 eV inside the valence band). No negative state was found to be stable in the gap.", "Counting from the valence-band top, the study from r²SCAN's energies, in HSE06's gap of 1.0 eV, has no level in the gap.", "At a charge of 0, one Hg atom nearby moves 1.2 Å towards the site, and then has 1 Si at 2.62 Å, 1 Te at 3.03 Å and 1 S at 3.14 Å.", "No run was made at a negative charge, since the search stops where PBEsol shows no level of the defect's own for more electrons, so such a state isn't ruled out. Not every starting structure settled in the search for a distortion that traps an electron at a charge of +2, so a lower state at a charge of +1 may have been missed."]}, "run_times": {"this_property": ["Our DFT code, r²SCAN DFPT permittivity and Born charges with their ground state (8 atoms, 216 k-points, further k-points of its own for the field's response): 97 s on 16 vCPUs (AMD EPYC).", "Our DFT code, RPA@r²SCAN dielectric matrix at one q-point with its ground state (8 atoms, 4 k-points, 779 empty bands, 150 eV screening cutoff): 18 s on 16 vCPUs (AMD EPYC).", "Our DFT code, DD-RSH-CAM single point (8 atoms, 75 k-points): 81 s on 16 vCPUs (AMD EPYC).", "Our DFT code, DD-RSH-CAM's screened stand-in single point with band energies (8 atoms, 75 k-points, bands at 2 k-points): 2.0 min on 16 vCPUs (AMD EPYC).", "Our DFT code, r²SCAN single point (8 atoms, 48 k-points): 9 s on 4 vCPUs (AMD EPYC).", "Our DFT code, HSE06 single point with band energies (8 atoms, 75 k-points, bands at 2 k-points): 3.2 min on 16 vCPUs (Intel Xeon).", "Our DFT code, r²SCAN single point with band energies (8 atoms, 5×5×5 k-mesh, bands at 4 k-points): 17 s on 4 vCPUs (AMD EPYC).", "Our DFT code, r²SCAN DFPT permittivity and Born charges with their ground state (8 atoms, 50 k-points): 2.5 min on 16 vCPUs (AMD EPYC).", "Our DFT code, r²SCAN DFPT Γ-point phonons with their ground state (8 atoms, 50 k-points): 13 min on 16 vCPUs (Intel Xeon).", "pydefect, finite-size charge corrections, 6 runs: 2 to 3 s each on 4 vCPUs (AMD EPYC), summing to 15 s.", "Its runs, timed or not, include those on the perfect crystal, and the semilocal search for the defect's structures."]}}